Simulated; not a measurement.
{"formula": "Ba6Mg5Zn", "space_group": "Cmmm", "property": "electric field gradients and quadrupole couplings", "method": {"name": "r²SCAN", "program": "dft", "known_error": "In our tests on 74 crystals, 83 quadrupole couplings of various elements lay typically 10% from the measured ones, and within 25% four times in five, though small ones can be far off."}, "notes": ["The gradients are for atoms at rest. Vzz is the tensor's principal value of largest size. A coupling is the size of eQVzz/h, for the isotope's tabulated quadrupole moment Q (Stone, IAEA, INDC(NDS)-0833, 2021). A site's number counts its element's sites in the structure's order."], "caution": "Some of these results are doubtful; see the notes after them.", "values": {"sites": {"Ba1": {"Vzz_1e21_V_per_m2": -0.82, "asymmetry": 0.52, "isotope": "137Ba", "quadrupole_coupling_size_MHz": 4.66, "highest_NQR_line_MHz": 2.43}, "Ba2": {"Vzz_1e21_V_per_m2": null}, "Mg1": {"Vzz_1e21_V_per_m2": -0.18, "asymmetry": 0.14, "isotope": "25Mg", "quadrupole_coupling_size_MHz": 0.89, "highest_NQR_line_MHz": 0.266}, "Mg2": {"Vzz_1e21_V_per_m2": 0.1, "asymmetry": 0.21, "isotope": "25Mg", "quadrupole_coupling_size_MHz": 0.488, "highest_NQR_line_MHz": 0.145}, "Mg3": {"Vzz_1e21_V_per_m2": 0.16, "asymmetry": 0.27, "isotope": "25Mg", "quadrupole_coupling_size_MHz": 0.77, "highest_NQR_line_MHz": 0.228}, "Zn": {"Vzz_1e21_V_per_m2": 0.6, "asymmetry": 0.45, "Vzz_axis": "along b", "isotope": "67Zn", "quadrupole_coupling_size_MHz": 1.78, "highest_NQR_line_MHz": 0.514}}}, "structure": {"cell": {"a": 6.093, "b": 18.324, "c": 8.71}, "sites": [["Ba", "4k", 0, 0, 0.2634], ["Ba", "8n", 0, 0.3399, 0.2564], ["Mg", "2b", 0.5, 0, 0], ["Mg", "4i", 0, 0.1696, 0], ["Mg", "4j", 0, 0.1762, 0.5], ["Zn", "2c", 0.5, 0, 0.5]], "relaxed_in": "r²SCAN", "starting_structure": "a calculated one from the Alexandria database"}, "ground_state": {"method": "r²SCAN", "program": "dft", "energy_above_hull_meV_per_atom": 37, "magnetic_order": "none"}, "notes_on_the_results": {"notes": ["In 10²¹ V/m², Vzz comes out as +0.14 (asymmetry 0.86) at Ba2. That isn't given as a value, since it changes much with the k-points.", "At Zn, a coarser mesh of k-points changes the gradient by 15%.", "At Ba1, Mg1, Mg2 and Mg3, a coarser mesh of k-points may change the gradient by up to a quarter, or by 0.04 × 10²¹ V/m² where it is small.", "Where the asymmetry is near 1, Vzz's sign and axis say little."]}, "run_times": {"this_property": ["r²SCAN single point with electric field gradients, 2 runs (12 atoms): 13 s (192 k-points) and 24 s (384 k-points) on 16 vCPUs (AMD EPYC)."]}}